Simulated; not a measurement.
{"formula": "Pb5Ge3O11", "space_group": "P3", "property": "the elastic constants, and the bulk, shear and Young's moduli", "method": {"name": "small strains, starting from the crystal as relaxed in rev-vdW-DF2", "program": "VASP 6.6.1", "run_in": "rev-vdW-DF2", "as_run": ["VASP strained the relaxed crystal, in rev-vdW-DF2."], "in_general": "The cell is strained slightly along each independent direction, its atoms are relaxed, and the elastic constants are read from the stresses, in the ground state's own method and magnetic order. The moduli are Hill's means for a dense polycrystal at 0 K. They say how a perfect crystal gives at first, and nothing of when it yields or breaks. Our DFT code, VASP or ABINIT gives the forces and stresses, and our own scripts fit the constants to them. Outside our DFT code they also relax the atoms, and they correct VASP's stress for its cutoff."}, "notes": ["VASP strained the relaxed crystal, in rev-vdW-DF2."], "values": {"bulk_modulus_in_GPa": 38, "shear_modulus_in_GPa": 22, "Young's_modulus_in_GPa": 56}, "structure": {"cell": {"a": 10.295, "c": 10.76}, "sites": [["Pb", "1a", 0, 0, 0], ["Pb", "1a", 0, 0, 0.3283], ["Pb", "1a", 0, 0, 0.654], ["Pb", "1b", "1/3", "2/3", 0.3251], ["Pb", "1b", "1/3", "2/3", 0.6643], ["Pb", "1b", "1/3", "2/3", 0.9912], ["Pb", "3d", 0.3953, 0.0647, 0.5105], ["Pb", "3d", 0.4087, 0.0805, 0.1472], ["Pb", "3d", 0.412, 0.338, 0.8442], ["Ge", "3d", 0.0554, 0.7137, 0.172], ["Ge", "3d", 0.0498, 0.3252, 0.833], ["Ge", "3d", 0.0602, 0.706, 0.4759], ["O", "3d", 0.0211, 0.6165, 0.322], ["O", "3d", 0.0814, 0.8362, 0.8654], ["O", "3d", 0.1507, 0.524, 0.8298], ["O", "3d", 0.1731, 0.4263, 0.1615], ["O", "3d", 0.1756, 0.1606, 0.49], ["O", "3d", 0.1922, 0.1453, 0.1644], ["O", "3d", 0.1938, 0.4548, 0.4803], ["O", "3d", 0.2903, 0.0497, 0.6946], ["O", "3d", 0.3571, 0.0964, 0.9458], ["O", "3d", 0.4319, 0.4216, 0.0608], ["O", "3d", 0.4376, 0.4261, 0.5878]], "relaxed_in": "rev-vdW-DF2", "starting_structure": "a measured one from the Crystallography Open Database"}, "notes_on_the_results": {"notes": ["Elastic constants in GPa (atoms relaxed under strains of about 1%, x along a and y in the plane of a and b): C₁₁ = 66.9, C₁₂ = 25.2, C₁₃ = 18.1, C₃₃ = 88.9, C₄₄ = 19.6, C₁₄ = 0.1, C₁₅ = −1.5.", "A polycrystal, by Hill's mean: bulk modulus 38.3 GPa, shear modulus 22.3 GPa, Young's modulus 55.9 GPa, Poisson's ratio 0.26."]}, "run_times": {"this_calculation": ["The learned potential PET-OMat, finite-difference Hessian to precondition DFT's relaxation, 5 runs (57 atoms): 29 to 72 s each on 4 vCPUs (AMD EPYC), summing to 5.2 min.", "VASP, rev-vdW-DF2 relaxation in a fixed cell for the elastic constants, 5 runs (57 atoms, 3×3×3 k-mesh): from 30 min (2 steps) to 2.5 h (7 steps) on 32 vCPUs (AMD EPYC), summing to 7.1 h.", "Together these used 226 vCPU-hours."]}}